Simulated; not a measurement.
{"formula": "Li(O2)4", "space_group": "R-3m", "property": "surface energy and work function", "of": {"face": "(0 2 -2 1)", "terminations": ["O (out of 4 O), with O (out of 4 O) at 0.26 Å and Li at 1.35 Å beneath it as cut", "3 O (out of 4 O), with 3 O (out of 4 O) at 0.26 Å and Li at 1.35 Å beneath it as cut"]}, "method": {"name": "r²SCAN on a slab", "program": "dft", "known_error": "In our r²SCAN tests on four faces of Fe and Ni, work functions were 0.25 to 1.0 eV too low, and Fe's mean surface energy matched measurement; other magnets' are untested."}, "notes": ["The surface stress is rough: in our test on one face of a metal, it went from 0.8 to 1.9 N/m with the mesh and the thickness.", "The moments are sizes, for each element's outermost atoms, however deep those lie. Each is within a sphere whose radius is about 0.4 of its atom's shortest bond, so a change in that bond at the face changes the value by that alone.", "The cut isn't flat, but goes round some atoms.", "The cut breaks 6.7 Li–O (2.10 Å) bonds per nm², for the two new faces together.", "The slab's two sides differ, so its energy and stress are their means, and any pair of numbers is in the order of the terminations.", "The slab is bare and stoichiometric. A learned potential (PET-OMat) chose its cut and starting positions, from which r²SCAN relaxed it, with its middle held. A reconstruction may have been missed, and no other thickness was tried.", "The remaining notes are on the crystal's structure and ground state.", "r²SCAN can give a metal moments that are too large, or that the real one lacks, and can choose the wrong order."], "caution": "Some of these results are doubtful; see the notes after them.", "values": {"mean_surface_energy_J_per_m2": 0.28, "work_function_eV": [4.81, 4.99], "mean_tensile_surface_stress_averaged_over_directions_N_per_m": 0.1, "outer_atoms_move_out_from_slab_middle_A": [{"O": 0.1}, {"O": {"least": 0.0, "greatest": 0.31}}], "moment_within_spheres_of_topmost_atoms_μB": [{"O": 0.59}, {"O": 0.55}], "their_moment_within_spheres_in_the_crystal_μB": [{"O": 0.49}, {"O": 0.5}]}, "structure": {"cell": {"a": 5.764, "c": 11.387}, "sites": [["Li", "3a", 0, 0, 0], ["O", "6c", 0, 0, 0.4472], ["O", "18h", 0.1661, 0.8339, 0.7789]], "relaxed_in": "r²SCAN", "starting_structure": "a calculated one from the Alexandria database", "slab": {"atoms": 45, "thickness_A": 12.2, "surface_cell": {"a": 5.76, "b": 8.29, "gamma": 69.7}}}, "ground_state": {"method": "r²SCAN", "program": "dft", "energy_above_hull_meV_per_atom": 56, "magnetic_order": "ferrimagnetic", "kind_of_order_is_decided_in_this_method": false}, "notes_on_the_results": {"notes": ["Relaxing moves O atoms by up to 2.6 Å, so the values are of a face that has rearranged, and may no longer end as it was cut.", "The final run leaves forces of up to 0.44 eV/Å, so the slab isn't fully relaxed.", "The slab was started in the crystal's magnetic order, and no other was tried, but the spins of some O atoms near a face turned over.", "The atoms of so soft a crystal can stay where the learned potential left them, with forces under the limit, so the outer atoms' moves are unsure.", "Another cut of this face gives 0.26 J/m², as the mean of its two sides.", "The remaining notes are on the crystal's structure and ground state.", "The crystal's relaxation began in space group P1 with 9 atoms in the primitive cell, and ended within 0.03 Å of the higher symmetry of space group R-3m.", "The magnetic order is undecided, since the lowest states are too close to rank with confidence.", "The crystal's O₂ or O₃ groups have unpaired electrons, which r²SCAN spreads into a band. The superoxides of K, Rb and Cs are really insulators (Kováčik et al., 2012, arXiv:1206.1423), and this crystal may well be one too."]}, "run_times": {"this_property": ["The learned potential PET-OMat, first guess at the structure, which DFT may not use (9 atoms): 15 s on 4 vCPUs (Intel Xeon).", "The learned potential PET-OMat, screening and relaxations of candidate slabs, 3 runs (at most 96 atoms): from 94 s (1 face) to 12 min (12 faces) on 16 vCPUs (AMD EPYC), summing to 19 min.", "r²SCAN relaxation in a fixed cell, 5 runs (spin-polarised, cell with vacuum): from 1.8 min (36 atoms, 40 k-points, 10 steps) to 11 min (36 atoms, 40 k-points, 22 steps) on 16 vCPUs, summing to 39 min.", "r²SCAN single point, 8 runs (spin-polarised): from 58 s (27 atoms, 110 k-points, cell with vacuum) to 12 min (45 atoms, 70 k-points, cell with vacuum) on 16 vCPUs, summing to 24 min.", "Together these used 22 vCPU-hours.", "These runs were for 5 cuts of its faces together."]}}